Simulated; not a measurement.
{"formula": "Mg3TiAu12", "space_group": "P4/mmm", "property": "magnetic ground state among collinear orders", "method": {"name": "r²SCAN", "program": "dft", "known_error": "On metals with no moment on V to Ni or in an f shell in our tests, it told rightly whether a magnet has a net moment or is an antiferromagnet in 4 of 7, gave moments to 7 of 18 that have no magnetic order, and made weak magnets' moments several times too large. Its competing phases and elements may have used any of our builds. Put on one zero, their energies agreed within 0.13 meV per atom in nine of ten, but about one magnetic run in fifty ended in another state."}, "notes": ["The moments are spins alone, and a site's is that within a sphere whose radius is about 0.4 of its atom's shortest bond.", "The values with spin–orbit coupling rest on a further run, with no atom moved and the spins started along c. All the others leave it out.", "r²SCAN can give a metal moments that are too large, or that the real one lacks, and can choose the wrong order."], "caution": "Some of these results are doubtful; see the notes after them.", "structure": {"cell": {"a": 4.118, "c": 16.371}, "sites": [["Mg", "1a", 0, 0, 0], ["Mg", "2g", 0, 0, 0.2496], ["Ti", "1b", 0, 0, 0.5], ["Au", "1c", 0.5, 0.5, 0], ["Au", "1d", 0.5, 0.5, 0.5], ["Au", "2h", 0.5, 0.5, 0.251], ["Au", "4i", 0, 0.5, 0.125], ["Au", "4i", 0, 0.5, 0.3766]], "relaxed_in": "r²SCAN", "starting_structure": "a calculated one from the Alexandria database"}, "values": {"magnetic_order": "antiferromagnetic", "kind_of_order_is_decided_in_this_method": true, "net_moment_μB_per_formula_unit": 0.0, "site_moments_μB": {"Ti": [1.16, -1.16]}, "with_spin_orbit": {"sizes_of_spin_moments_μB": {"Ti": 1.22}}, "without_it_on_the_same_k_points": {"sizes_of_spin_moments_μB": {"Ti": 1.27}}, "list_of_orders": [{"order": "the ground state's order (spins opposed in all of the Ti–Ti pairs at 4.13 Å and none at 16.24 Å)", "energy_meV_per_magnetic_atom": -53}, {"order": "spins opposed in all of the Ti–Ti pairs at 4.13 Å and all at 16.24 Å", "energy_meV_per_magnetic_atom": -53}, {"order": "parallel spins", "energy_meV_per_magnetic_atom": 0}, {"order": "spins opposed in none of the Ti–Ti pairs at 4.13 Å and all at 16.24 Å", "energy_meV_per_magnetic_atom": 2.5}]}, "ground_state": {"method": "r²SCAN", "program": "dft", "energy_above_hull_meV_per_atom": 70}, "notes_on_the_results": {"notes": ["By their coarse meshes of k-points, the list's energies can be several meV off.", "Spins are opposed in all of the Ti–Ti pairs at 4.12 Å and in none at 5.82 Å. The spins form alternating (110) layers, 2.9 Å apart.", "This is the lowest state found from seven collinear starts. The list's distances and energies, per Ti, are from rougher runs with fewer k-points, on the structure relaxed from parallel spins. With the two compared states relaxed and with the full k-points, this state lies 35 meV per Ti below parallel spins. The list leaves out further states, from +49 up."]}}